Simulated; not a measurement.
{"property": "hyperfine couplings of a paramagnetic defect, as ESR and ENDOR would see them", "host": "monoclinic ZrO₂", "formula": "ZrO2", "defect": "Sc on a site of Zr next to a vacancy of O", "symbol": "Sc_Zr–v_O", "charge": 2, "spin_S": "1/2", "lies_on": "site 2 of O's 2 kinds (3 Zr at a mean 2.09 Å in the crystal)", "method": "Every coupling is calculated by DFT, and not measured, in the plane-wave PAW program VASP 6.6.1 (a patched build), with the tensors as in Szász, Hornos, Marsman and Gali (Phys. Rev. B 88, 075202). Each is under its method's name: the screened hybrid HSE06; DD-PBE0, an unscreened hybrid with a share of 1/ε∞ = 0.206 of exact exchange (with ε∞ from r²SCAN in our DFT code); the meta-GGA r²SCAN; or the GGA PBEsol. With less exact exchange a trapped carrier tends to spread further. The cell has 144 sites, on r²SCAN's lattice from our DFT code, with the Γ point alone, a cutoff of 400 eV and the PAW files O, Sc_sv and Zr_sv_GW. The starting structure and the spin came from an earlier search over sites, shapes and spins, in r²SCAN and HSE06 in our DFT code. HSE06 relaxed it at that spin, aiming at forces under 0.05 eV/Å. Each method was then made self-consistent at that one structure and spin, from HSE06's orbitals. The contact term includes VASP's perturbative term for the core's polarisation at O and Sc, which VASP finds with a GGA's potential in every method. It leaves out the frozen core's polarisation at Zr. The calculation is scalar-relativistic, with no spin–orbit coupling, and so has no g shift and no orbital term. It has no vibrations either. Nuclear spins, moments and abundances are from EasySpin's table, after Stone (IAEA INDC(NDS)-0658 and 0650).", "lab_check": "For nuclei other than transition-metal guests' own, the method passed its check against 73 measured couplings of 45 centres: HSE06's median error in a coupling's size was 7%, with 65 within 30%. DD-PBE0's was 7%, r²SCAN's 10% and PBEsol's 19%. HSE06's median error in 16 measured quadrupole couplings' sizes was 8%, and 58 of 71 centres had the point group of their source's model. Signs weren't checked, and many of the measured values were read from abstracts or from others' tables. Another 8 measured centres have no finished calculation.", "known_error": "In tests in HSE06 on a few centres, the largest coupling of the atom with the most spin changed by up to 7% in a cell twice as large (5 centres, in SiC, AlN, Si₃N₄ and HfO₂), by up to 3% with a higher cutoff and finer grids (9 centres), and by under 1% when relaxed further (10). In the first two of those tests, weaker couplings changed by up to 11% and 6%. All of those were at the Γ point. For five more centres in smaller cells of InGaZnO₄, In₂O₃ and ZnO, three of them at a mean-value point, the higher cutoff and finer grids changed none by over 4%. In narrower gaps the spin reaches further, and the errors are larger: for Se⁺ in Si, in PBEsol, 512 sites on a mesh changed the nearest Si's coupling by about 20%, and a weaker one by over a factor of two. Each PAW file was tested on a few small radicals or free ions, against all-electron X2C in PySCF in the same functional, with the coupling's operator by our own code. Each isotope below has VASP's error in a for the worst test with s-like spin, and for the worst with pure p or d spin, whose a comes from polarisation alone, where there was such a test. Those errors are percentages of the all-electron HSE06 value, and a positive one lies on the side away from zero. With p or d spin, much of r²SCAN's and PBEsol's difference from HSE06 in a is this error in the core's treatment, so b and the atoms' spins compare the functionals more fairly. The field gradients weren't tested in that way. Quadrupole couplings of B, Zn, Ga, Ge and In may be somewhat off. Searching 61 defects again, with three times the random moves, found a lower state at 7 of their 183 stable charges (4%).", "definitions": "Couplings are for H = S·A·I, with the state's whole spin S, and include the sign of the isotope's magnetic moment. The isotropic part a is the contact term. The axial part b is half of the dipolar principal value of largest size, so an axial tensor has a + 2b along its axis and a − b across it. At g = 2, 28.0 MHz splits a line by 1 mT. Vzz is the electric field gradient's principal value of largest size, and η is |Vxx − Vyy|/|Vzz|. In the methods other than HSE06, b and Vzz are from the principal values whose axes lie nearest to HSE06's. An atom's spin is the net spin, in electrons, of all the space that is nearer to it than to any other atom, so a vacancy's is shared among its neighbours. The parts by angular momentum are those within its PAW sphere, which misses much of a diffuse orbital and can take in some of a neighbour's. Places are in Å from the defect's middle. They and the axes are in the Cartesian frame of the primitive cell below. A small v is a vacancy.", "notes": ["A small a of Zr is rough, and wasn't used in finding the point group. The couplings were calculated with VASP's fine grid doubled. "], "structure_in_HSE06": {"in_words": "One Sc lies 0.30 Å from a 7-fold site of Zr, with 6 O at 2.04 to 2.17 Å. A 3-fold site of O is empty, 2.33 Å from the Sc.", "atoms_as_element_x_y_z_spin": ["Sc 1.02 -0.55 0.15 -0.01", "O 2.35 -1.70 -0.87 0.00", "O 1.44 0.95 1.54 0.00", "O -0.12 -1.22 -1.49 0.12", "O 1.86 -1.64 1.78 0.00", "O -2.95 0.97 -0.94 0.00", "O 1.83 1.01 -1.09 0.00", "O -0.65 -1.72 0.90 0.79", "Zr -2.32 2.24 0.67 0.00", "Zr -1.78 -0.22 -2.18 0.00", "O -1.37 1.26 2.27 0.00", "O -0.56 1.32 -2.73 0.00", "O -0.47 3.07 0.77 0.00", "O -2.88 -1.70 -0.87 0.00"]}, "spin_on_all_atoms_by_element": {"HSE06": {"O": 1.03, "Sc": -0.01, "Zr": -0.02}, "DD-PBE0": {"O": 1.03, "Sc": -0.01, "Zr": -0.02}, "r²SCAN": {"O": 1.04, "Sc": -0.01, "Zr": -0.03}, "PBEsol": {"O": 1.03, "Sc": -0.01, "Zr": -0.02}}, "isotopes": {"⁴⁵Sc": {"I": "7/2", "γ/2π_MHz/T": 10.359, "Q_barn": -0.22, "natural_abundance_percent": 100.0, "tests_on_radicals": {"with pure d spin": {"all_electron_a_in_HSE06_MHz": -230, "VASP's_error_percent": {"HSE06": 3, "r²SCAN": -24, "PBEsol": 4}}, "with s-like spin": {"all_electron_a_in_HSE06_MHz": 1569, "VASP's_error_percent": {"HSE06": -4, "r²SCAN": 1, "PBEsol": -4}}, "VASP's_error_in_b_in_HSE06_percent": 13}}, "¹⁷O": {"I": "5/2", "γ/2π_MHz/T": -5.774, "Q_barn": -0.0256, "natural_abundance_percent": 0.038, "tests_on_radicals": {"with s-like spin": {"all_electron_a_in_HSE06_MHz": -275, "VASP's_error_percent": {"HSE06": 3, "r²SCAN": 15, "PBEsol": 6}}, "with pure p spin": {"all_electron_a_in_HSE06_MHz": -58.8, "VASP's_error_percent": {"HSE06": 5, "r²SCAN": 69, "PBEsol": 19}}, "VASP's_error_in_b_in_HSE06_percent": 2}}, "⁹¹Zr": {"I": "5/2", "γ/2π_MHz/T": -3.975, "Q_barn": -0.176, "natural_abundance_percent": 11.22, "tests_on_radicals": {"with pure d spin": {"all_electron_a_in_HSE06_MHz": 241, "VASP's_error_percent": {"HSE06": 16, "r²SCAN": 58}}, "with s-like spin": {"all_electron_a_in_HSE06_MHz": -255, "VASP's_error_percent": {"HSE06": -12, "r²SCAN": -9, "PBEsol": -10}}, "VASP's_error_in_b_in_HSE06_percent": 0}}}, "about_the_shells": "No symmetry was imposed on the runs. The approximate point group has those of the crystal's operations that keep the nearby atoms within 0.07 Å (0.2 Å in a flexible network, if its bonds match), and the main spins and their couplings within 15%, in HSE06 or on a mesh if one was run. Spins and tensors are averaged over it, since the supercell and its k-point often have less symmetry than the defect. Where they split like nuclei by more than that, the group found is too low. A shell is the nuclei of one element that lie about as far from the defect's middle and whose principal values match within about 5% of the largest, by symmetry or by chance. Its values are their mean, and its place, neighbours and axis are those of one of them. Only the defect's own atoms, those with the most spin and the most strongly coupled are given, and none that lies nearly as close to the defect's image in the next cell. The values are for one frozen structure, whose spin can be gathered on fewer atoms than ESR finds. A real centre that hops or tunnels between like distortions shows their average, and one on another of the host's sites may differ.", "approximate_point_group": "C1", "shells": [{"nucleus": "⁴⁵Sc", "count": 1, "role": "the defect's own", "place_Å": "1.02 -0.55 0.15", "from_the_nearest_atom_with_the_most_spin_Å": 2.17, "neighbours": "6 O at 2.04 to 2.17 Å", "spin_on_each_atom": {"HSE06": -0.01, "DD-PBE0": -0.01, "r²SCAN": -0.011, "PBEsol": -0.009}, "spin_in_its_sphere_in_HSE06": {"s": -0.001, "p": -0.001, "d": -0.01}, "isotropic_a_MHz": {"HSE06": -12.8, "DD-PBE0": -12.5, "r²SCAN": -14.9, "PBEsol": -9.88}, "core's_part_of_a_in_HSE06_MHz": 1.36, "axial_b_MHz": {"HSE06": 1.69, "DD-PBE0": 1.63, "r²SCAN": 1.48, "PBEsol": 1.21}, "principal_values_in_HSE06_MHz": [-15.1, -14.0, -9.46], "axis_of_b_in_HSE06": "0.48 0.81 -0.34", "quadrupole_coupling_eQVzz/h_MHz": {"HSE06": -29.7, "DD-PBE0": -29.7, "r²SCAN": -30.0, "PBEsol": -29.1}, "η_in_HSE06": 0.92}, {"nucleus": "¹⁷O", "count": 1, "role": "the one with the most spin in HSE06", "place_Å": "-0.65 -1.72 0.90", "neighbours": "1 Sc at 2.17 Å and 2 Zr at 2.22 to 2.36 Å", "spin_on_each_atom": {"HSE06": 0.785, "DD-PBE0": 0.759, "r²SCAN": 0.695, "PBEsol": 0.558}, "spin_in_its_sphere_in_HSE06": {"s": 0.011, "p": 0.641}, "isotropic_a_MHz": {"HSE06": -44.3, "DD-PBE0": -39.9, "r²SCAN": -83.2, "PBEsol": -21.9}, "core's_part_of_a_in_HSE06_MHz": 102, "axial_b_MHz": {"HSE06": -118, "DD-PBE0": -115, "r²SCAN": -106, "PBEsol": -82.8}, "principal_values_in_HSE06_MHz": [-280, 74.5, 72.8], "axis_of_b_in_HSE06": "-0.29 0.31 0.91", "quadrupole_coupling_eQVzz/h_MHz": {"HSE06": -13.4, "DD-PBE0": -12.9, "r²SCAN": -11.6, "PBEsol": -8.59}, "η_in_HSE06": 0.14}, {"nucleus": "¹⁷O", "count": 1, "place_Å": "-0.12 -1.22 -1.49", "from_the_nearest_atom_with_the_most_spin_Å": 2.51, "neighbours": "2 Zr at 2.05 to 2.18 Å and 1 Sc at 2.11 Å", "spin_on_each_atom": {"HSE06": 0.116, "DD-PBE0": 0.128, "r²SCAN": 0.148, "PBEsol": 0.171}, "spin_in_its_sphere_in_HSE06": {"s": 0.004, "p": 0.103}, "isotropic_a_MHz": {"HSE06": -24.0, "DD-PBE0": -23.2, "r²SCAN": -31.2, "PBEsol": -17.5}, "core's_part_of_a_in_HSE06_MHz": 16.8, "axial_b_MHz": {"HSE06": -19.8, "DD-PBE0": -21.4, "r²SCAN": -24.2, "PBEsol": -26.2}, "principal_values_in_HSE06_MHz": [-63.5, -4.58, -3.94], "axis_of_b_in_HSE06": "-0.30 -0.49 0.82", "quadrupole_coupling_eQVzz/h_MHz": {"HSE06": 1.79, "DD-PBE0": 1.86, "r²SCAN": 1.98, "PBEsol": 2.03}, "η_in_HSE06": 0.39}, {"nucleus": "¹⁷O", "count": 1, "place_Å": "-0.92 -1.25 3.43", "from_the_nearest_atom_with_the_most_spin_Å": 2.59, "neighbours": "3 Zr at 2.05 to 2.22 Å", "spin_on_each_atom": {"HSE06": 0.085, "DD-PBE0": 0.091, "r²SCAN": 0.104, "PBEsol": 0.12}, "spin_in_its_sphere_in_HSE06": {"s": 0.003, "p": 0.076}, "isotropic_a_MHz": {"HSE06": -17.5, "DD-PBE0": -16.5, "r²SCAN": -21.6, "PBEsol": -11.2}, "core's_part_of_a_in_HSE06_MHz": 12.4, "axial_b_MHz": {"HSE06": -14.6, "DD-PBE0": -15.5, "r²SCAN": -17.3, "PBEsol": -18.6}, "principal_values_in_HSE06_MHz": [-46.7, -3.07, -2.57], "axis_of_b_in_HSE06": "-0.09 -0.09 0.99", "quadrupole_coupling_eQVzz/h_MHz": {"HSE06": -1.73, "DD-PBE0": -1.81, "r²SCAN": -1.91, "PBEsol": -2.07}, "η_in_HSE06": 0.79}, {"nucleus": "⁹¹Zr", "count": 1, "place_Å": "0.33 -2.75 2.79", "from_the_nearest_atom_with_the_most_spin_Å": 2.36, "neighbours": "7 O at 2.05 to 2.36 Å", "spin_on_each_atom": {"HSE06": -0.009, "DD-PBE0": -0.009, "r²SCAN": -0.009, "PBEsol": -0.007}, "spin_in_its_sphere_in_HSE06": {"s": -0.002, "d": -0.007}, "isotropic_a_MHz": {"HSE06": 8.0, "DD-PBE0": 7.81, "r²SCAN": 7.23, "PBEsol": 6.54}, "axial_b_MHz": {"HSE06": -0.65, "DD-PBE0": -0.7, "r²SCAN": -0.79, "PBEsol": -0.8}, "principal_values_in_HSE06_MHz": [8.83, 8.47, 6.7], "axis_of_b_in_HSE06": "0.51 -0.04 0.86", "quadrupole_coupling_eQVzz/h_MHz": {"HSE06": -38.2, "DD-PBE0": -37.9, "r²SCAN": -36.6, "PBEsol": -34.8}, "η_in_HSE06": 0.48}, {"nucleus": "⁹¹Zr", "count": 1, "place_Å": "-2.27 -3.19 0.55", "from_the_nearest_atom_with_the_most_spin_Å": 2.22, "neighbours": "7 O at 2.03 to 2.27 Å", "spin_on_each_atom": {"HSE06": -0.009, "DD-PBE0": -0.009, "r²SCAN": -0.01, "PBEsol": -0.008}, "spin_in_its_sphere_in_HSE06": {"s": -0.002, "d": -0.008}, "isotropic_a_MHz": {"HSE06": 6.73, "DD-PBE0": 5.8, "r²SCAN": 5.88, "PBEsol": 4.38}, "axial_b_MHz": {"HSE06": -0.46, "DD-PBE0": -0.47, "r²SCAN": -0.49, "PBEsol": -0.53}, "principal_values_in_HSE06_MHz": [7.54, 6.85, 5.81], "axis_of_b_in_HSE06": "0.98 0.04 -0.17", "quadrupole_coupling_eQVzz/h_MHz": {"HSE06": 22.6, "DD-PBE0": 22.1, "r²SCAN": 20.8, "PBEsol": 19.0}, "η_in_HSE06": 0.97}, {"nucleus": "⁹¹Zr", "count": 1, "place_Å": "-0.14 -0.53 5.38", "from_the_nearest_atom_with_the_most_spin_Å": 4.66, "neighbours": "7 O at 2.04 to 2.28 Å", "spin_on_each_atom": {"HSE06": 0.002, "DD-PBE0": 0.002, "r²SCAN": 0.002, "PBEsol": 0.002}, "spin_in_its_sphere_in_HSE06": {"p": 0.001}, "isotropic_a_MHz": {"HSE06": -3.21, "DD-PBE0": -3.3, "r²SCAN": -3.44, "PBEsol": -2.72}, "axial_b_MHz": {"HSE06": -1.19, "DD-PBE0": -1.26, "r²SCAN": -1.4, "PBEsol": -1.49}, "principal_values_in_HSE06_MHz": [-5.58, -2.04, -2.01], "axis_of_b_in_HSE06": "0.41 0.39 0.83", "quadrupole_coupling_eQVzz/h_MHz": {"HSE06": -25.2, "DD-PBE0": -25.3, "r²SCAN": -25.0, "PBEsol": -25.1}, "η_in_HSE06": 0.43}, {"nucleus": "⁹¹Zr", "count": 1, "place_Å": "-1.78 -0.22 -2.18", "from_the_nearest_atom_with_the_most_spin_Å": 3.61, "neighbours": "6 O at 2.03 to 2.26 Å", "spin_on_each_atom": {"HSE06": -0.001, "DD-PBE0": -0.001, "r²SCAN": -0.001, "PBEsol": -0.001}, "spin_in_its_sphere_in_HSE06": {"d": -0.001}, "isotropic_a_MHz": {"HSE06": 1.55, "DD-PBE0": 1.68, "r²SCAN": 2.44, "PBEsol": 3.09}, "axial_b_MHz": {"HSE06": -0.29, "DD-PBE0": -0.31, "r²SCAN": -0.34, "PBEsol": -0.32}, "principal_values_in_HSE06_MHz": [1.97, 1.72, 0.98], "axis_of_b_in_HSE06": "0.85 -0.30 -0.43", "quadrupole_coupling_eQVzz/h_MHz": {"HSE06": 45.8, "DD-PBE0": 45.7, "r²SCAN": 45.5, "PBEsol": 44.5}, "η_in_HSE06": 0.95}], "agreement_between_methods": {"about": "Each is against HSE06. The overlap is 1 − Σ|s − s′|/Σ(|s| + |s′|) over all atoms, and is 1 where their spins are the same. The counts and the mean are over the shells above that have a principal value of 5 MHz or more in HSE06, and the mean is of the changes' sizes, in the principal value whose axis lies nearest to that of HSE06's largest. DD-PBE0 has nearly HSE06's share of exact exchange in this host, so their agreement is little test.", "DD-PBE0": {"overlap_of_the_atoms'_spins": 0.98, "shells_with_the_same_sign_of_a": "7 of 7", "same_strongest_shell": true, "mean_change_in_the_largest_principal_value_percent": 4}, "r²SCAN": {"overlap_of_the_atoms'_spins": 0.91, "shells_with_the_same_sign_of_a": "7 of 7", "same_strongest_shell": true, "mean_change_in_the_largest_principal_value_percent": 13}, "PBEsol": {"overlap_of_the_atoms'_spins": 0.79, "shells_with_the_same_sign_of_a": "7 of 7", "same_strongest_shell": true, "mean_change_in_the_largest_principal_value_percent": 17}}, "host_crystal": {"space_group": "P2_1/c", "primitive_cell_Å": ["5.1534 0.0000 -0.0098", "0.0000 5.2249 0.0000", "-0.8617 0.0000 5.2606"], "supercell_matrix": [[-1, -2, -1], [1, -2, 1], [-2, 1, 1]], "nearest_image_Å": 12.5}, "run_times": ["a rough start in PBEsol or PBEsol+U, an HSE06 relaxation, and the couplings in HSE06 and then in the three other methods, in VASP (143 atoms): 13,345 s on 16 vCPUs (AMD EPYC)."]}